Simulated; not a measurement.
{"step": "CHNH2* → NH2* + CH*", "face": "θ-CuAl₂(101)", "about": "Part of a network of reactions for the thermal atomic layer deposition of CuAl2 on itself. The slab was cut from the crystal at rev-vdW-DF2's lattice (a = 6.044, c = 4.870 Å), and is 6.3 Å thick, with its lowest 42% of atoms held and Al and Cu outermost. In rev-vdW-DF2 its surface energy is 20% above that of the lowest face that was tried, (001), at chemical potentials midway between those of the film's equilibria with its two neighbouring solids. In rev-vdW-DF2's tests of this slab with Cl, CO and an adatom, a finer k-mesh than the energies' moved an energy of adsorption by up to 0.03 eV (2.5%), a wider cell (where the site was the same) by 0.01 eV (1.1%), and more held layers by 0.11 eV (10.4%), where the percentages are of those energies' mean size. By rev-vdW-DF2's static energies this ending would take up more Al even at the film's Al-poor limit, so a lone fragment here binds to a face that would probably be partly covered. The film is taken to be this form of the crystal, though it may grow in another, or be amorphous.", "method": "Plane-wave PAW DFT in our DFT code. rev-vdW-DF2 made the structures and vibrations, from starts that learned potentials proposed, and r²SCAN+rVV10, optB88-vdW and RPBE are single points on those structures. optB88-vdW is close kin to rev-vdW-DF2, so their agreement shows little, and RPBE has no dispersion, so it binds large fragments too weakly. A star marks what is adsorbed. Each fragment is alone in its cell on a clean face, where a film that grows is crowded and rough. Energies are electronic, with no zero-point energy unless they say so. The slab is Al48Cu24, with its lowest 30 atoms held, in a cell of 1.41 nm² by 22.5 Å, with a dipole correction. Its k-mesh is 2×2 shifted for structures and 3×3 shifted for energies, which are extrapolated from a Gaussian smearing of 0.2 eV. Each energy had a search for lower electronic states. rev-vdW-DF2's also tested for a magnet, and the other methods have spin only where it found one. Wavenumbers are with the slab held still, so by the reduced mass the stretch of a bond to one of its atoms is too low, by up to about half where that atom is much the lighter. Reactants and products are each at their lowest found, and apart, from runs that aren't among those timed here. Atoms count as bonded within 1.22 times the sum of their covalent radii plus 0.1 Å, and hollows of different stacking aren't told apart.", "search": "The learned potential PET-MAD began 18 scans and 40 guesses with the bonds half made, and refined the lowest, which it also tried at 24 other places. Another learned potential climbed from 32 copies of the lowest tops. DFT tried 4 of the lowest paths, and a lower one may exist. Moves between sites and conformers are taken to be faster than the step. One calculator jumped between all these structures, which is the likely cause of any warning on its trajectory's energy.", "known_errors": ["Against 15 barriers of small molecules on Ru, Rh, Ir and NiAl, derived from measurements (three are those of functionals that match molecular beams, one of them RPBE), the mean absolute error was 0.41 eV (46% of the mean size) in rev-vdW-DF2, 0.50 (55%) in r²SCAN+rVV10, 0.35 (39%) in optB88-vdW and 0.16 (18%) in RPBE. On average rev-vdW-DF2 put the 7 from the gas 0.56 eV (77%) too low, the 5 splittings on the surface 0.29 eV (31%) too low and the 3 recombinations 0.28 eV (22%) too high. In rev-vdW-DF2, 29 differences between them of over 0.2 eV (0.87 on average) were 58% off, and 86% had the right sign. So rev-vdW-DF2 missed our pass mark (0.2 eV and 25%, with differences under 50% off and 85% right in sign). RPBE met it. Trends between faces are barely tested. No measured case had a halogen, a precursor or a large ligand, or was on Mo or a silicide.", "A random 162 steps were searched again on PET-MAD alone, about three times as hard and from another seed. In rev-vdW-DF2 its top was over 0.1 eV lower (about 14% of a typical barrier) in 24, and that much higher in 11. Only 10 of the lower ones were converged saddles that lead to the products, and those were at most 0.5 eV lower.", "As a test of the program alone, VASP made r²SCAN+rVV10 single points on the same structures for 1099 steps of smaller fragments without spin. Its barriers differed from our DFT code's by a mean 0.004 eV (0.6% of their mean size), and by at most 0.03."], "outcome": "The top is a saddle that was converged on DFT's forces, with a negative curvature along its mode. DFT relaxations from its two sides gave the structures before and after it. Those could stop at 0.05 eV/Å, so either may be a shelf and no true minimum.", "top_above_the_reactants_eV": {"rev-vdW-DF2": 1.07, "r²SCAN+rVV10": 0.97, "optB88-vdW": 1.05, "RPBE": 1.08, "range": "0.11 eV, 11% of their mean size (0.10 eV without RPBE)"}, "reaction_energy_eV": {"rev-vdW-DF2": -0.64, "r²SCAN+rVV10": -0.83, "optB88-vdW": -0.69, "RPBE": -0.56, "range": "0.27 eV, 40% of their mean size (0.19 eV without RPBE)", "signs": "agree"}, "rates": {"about": "By transition-state theory, at kT/h over the highest in free energy of the top and the two sides, with no tunnelling, diffusion or count of equivalent paths. Where two fragments meet, a constant is per site, and is to be multiplied by both coverages. The adsorbate's atoms vibrate harmonically on a rigid slab, with imaginary modes and those under 50 cm⁻¹ raised to that, which understates the entropy of what is loosely bound.", "°C": [200, 300, 400], "forward": {"rev-vdW-DF2_zero_point_change_to_the_top_eV": -0.12, "rev-vdW-DF2_prefactor_over_the_top_at_300_°C_per_s": "2.5e+13", "log10_rate_constant_per_s": {"rev-vdW-DF2": [3.2, 5.0, 6.4], "r²SCAN+rVV10": [4.3, 6.0, 7.2], "optB88-vdW": [3.4, 5.2, 6.5], "RPBE": [3.1, 5.0, 6.4], "range": [1.2, 1.0, 0.8], "range_without_RPBE": [1.1, 1.0, 0.8]}}, "backward": {"rev-vdW-DF2_zero_point_change_to_the_top_eV": -0.04, "rev-vdW-DF2_prefactor_over_the_top_at_300_°C_per_s": "1.2e+13", "log10_rate_constant_per_s": {"rev-vdW-DF2": [-4.8, -1.7, 0.6], "r²SCAN+rVV10": [-5.8, -2.5, -0.1], "optB88-vdW": [-5.2, -2.0, 0.3], "RPBE": [-4.1, -1.0, 1.1], "range": [1.7, 1.5, 1.2], "range_without_RPBE": [1.0, 0.8, 0.7]}}}, "in_rev-vdW-DF2": {"apart": {"CHNH2*": "C to 1 Al and 1 Cu; N to 1 Al", "CH*": "C to 3 Al and 1 Cu", "NH2*": "N to 1 Al and 1 Cu"}, "along_the_path": {"before": {"eV_against_the_top_on_the_structures_mesh": -0.78, "parting_C1–N3_Å": 1.52, "bonded": "C to 1 Al and 1 Cu; N to 1 Al"}, "top": {"eV_against_the_top_on_the_structures_mesh": 0.0, "parting_C1–N3_Å": 2.16, "bonded": "C to 2 Al and 1 Cu; N to 1 Al"}, "after": {"eV_against_the_top_on_the_structures_mesh": -1.68, "parting_C1–N3_Å": 3.48, "bonded": "C to 2 Al and 1 Cu; N to 2 Al"}}, "at_the_top": {"bonds_to_the_slab_Å": {"C1–Cu(s)": [1.91], "C1–Al(s)": [1.98, 2.2], "N3–Al(s)": [1.85]}, "own_bonds_Å": {"C1–H2": 1.1, "N3–H4": 1.02, "N3–H5": 1.02}, "bader_charge_e": -1.6, "bader_charges_e": {"C1": -1.14, "H2": 0.06, "N3": -1.27, "H4": 0.37, "H5": 0.38}, "work_function_eV": {"clean": 4.6, "with_it": 4.16}, "d_band_centre_of_the_bonded_atoms_when_clean_eV": -3.3, "largest_move_of_a_slab_atom_Å": 0.39, "wavenumbers_cm-1": "305i 98 212 422 473 516 576 593 606 656 822 1488 3035 3375 3489", "structure_Å": "C1 0.00 0.00 0.80; H2 -0.45 0.20 1.78; N3 1.84 -0.64 1.73; H4 1.78 -1.55 2.20; H5 1.96 0.10 2.42; Al(s) -0.77 -1.30 -0.48; Cu(s) 0.37 1.52 -0.30; Al(s) 1.97 -0.40 -0.10"}}, "run_times": ["a search for a fragment's poses with the learned potential PET-MAD (77 atoms): 138 s on 16 vCPUs (AMD EPYC).", "a search for a step's saddles with the learned potential PET-MAD (77 atoms): 743 s on 16 vCPUs (Intel Xeon).", "rev-vdW-DF2 search for a saddle and its ends in our DFT code, with the learned potential PET-MAD choosing the steps, 2 runs (77 atoms): 699 to 1,299 s each on 16 vCPUs (Intel Xeon).", "rev-vdW-DF2 relaxation of a slab in our DFT code (72 atoms): 53 s on 16 vCPUs (Intel Xeon).", "rev-vdW-DF2 single point on a slab in our DFT code, with a search for lower electronic states, 3 runs (72 to 77 atoms): 18 to 522 s each on 16 vCPUs (AMD EPYC, Intel Xeon).", "r²SCAN+rVV10 single point on a slab in our DFT code, with a search for lower electronic states, 2 runs (72 to 77 atoms): 108 to 152 s each on 16 vCPUs (AMD EPYC, Intel Xeon).", "optB88-vdW single point on a slab in our DFT code, with a search for lower electronic states, 2 runs (72 to 77 atoms): 28 to 40 s each on 16 vCPUs (AMD EPYC).", "RPBE single point on a slab in our DFT code, with a search for lower electronic states, 2 runs (72 to 77 atoms): 21 to 85 s each on 16 vCPUs (AMD EPYC, Intel Xeon).", "searches for saddles and their ends with a learned potential, and not DFT (77 atoms): 13 s on one shared H100.", "rev-vdW-DF2 force constants of an adsorbate by finite differences in our DFT code (77 atoms): 430 s on 16 vCPUs (AMD EPYC)."]}